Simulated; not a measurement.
{"formula": "Na5Al(PO4)2F2", "space_group": "P-3", "property": "relaxed structure and formation energy", "method": {"name": "r²SCAN", "program": "dft", "known_error": "On oxides and halides in our tests, it missed measured formation enthalpies by 0.07 eV per atom and volumes by 1% on average. Its competing phases and elements may have used any of our builds. Put on one zero, their energies agreed within 0.13 meV per atom in nine of ten, but about one magnetic run in fifty ended in another state."}, "notes": ["A learned potential took the relaxation's first steps, and DFT finished it. No distortion of lower symmetry was looked for, except any that an order of spins or orbitals brings, so the crystal may be unstable against one.", "The hull is built from a list of measured and predicted phases of these elements, in the same method. Most of those were relaxed by a learned potential and then loosely by DFT, which in a few left the potential's cell as it was.", "A label such as Na1 counts that element's sites, in the structure's order.", "Our list of phases has no other structure of this formula, so none was compared.", "The gap in r²SCAN is typically 20 to 30% too narrow, by our tests."], "structure": {"cell": {"a": 10.439, "c": 6.58}, "sites": [["Na", "1a", 0, 0, 0], ["Na", "1b", 0, 0, 0.5], ["Na", "2d", "1/3", "2/3", 0.0862], ["Na", "2d", "1/3", "2/3", 0.5249], ["Na", "3e", 0.5, 0, 0], ["Na", "6g", 0.1452, 0.3152, 0.2666], ["Al", "3f", 0.5, 0, 0.5], ["P", "6g", 0.1843, 0.3705, 0.75], ["O", "6g", 0.0787, 0.6498, 0.7018], ["O", "6g", 0.0975, 0.201, 0.7436], ["O", "6g", 0.1277, 0.4316, 0.5782], ["O", "6g", 0.1746, 0.4316, 0.9562], ["F", "6g", 0.1376, 0.6176, 0.3105]], "relaxed_in": "r²SCAN", "before_relaxation": {"source": "a calculated one from the Materials Project", "space_group": "P-3", "cell": {"a": 10.586, "c": 6.675}, "sites": [["Na", "1a", 0, 0, 0], ["Na", "1b", 0, 0, 0.5], ["Na", "2d", "1/3", "2/3", 0.0834], ["Na", "2d", "1/3", "2/3", 0.5274], ["Na", "3e", 0.5, 0, 0], ["Na", "6g", 0.1466, 0.3157, 0.2661], ["Al", "3f", 0.5, 0, 0.5], ["P", "6g", 0.1844, 0.3707, 0.7493], ["O", "6g", 0.0803, 0.6505, 0.7001], ["O", "6g", 0.0989, 0.2021, 0.7437], ["O", "6g", 0.1266, 0.4307, 0.5791], ["O", "6g", 0.1752, 0.4312, 0.9549], ["F", "6g", 0.1372, 0.6155, 0.3102]]}}, "values": {"formation_energy_eV_per_atom": -2.719, "energy_above_hull_meV_per_atom": 0, "cohesive_energy_eV_per_atom": 4.95, "band_gap_eV": 5.56, "gap_is_direct": true, "least_direct_gap_eV": 5.56, "density_g_per_cm3": 2.97, "volume_Å3_per_atom": 11.5, "magnetic_order": "none", "dimensions_of_bonding": 3, "is_polar": false, "nearest_neighbours_Å": {"P–O": 1.52, "Al–F": 1.83, "Na–O": 2.28, "Na–F": 2.32}, "neighbours": {"Na1": "6 O at 2.48 Å [NaO₆ octahedron, angles 79 to 101°]", "Na2": "6 O at 2.42 Å [NaO₆ octahedron, angles 81 to 99°]", "Na3": "3 O at 2.33 Å and 3 F at 2.36 Å [NaO₃F₃ octahedron, angles 79 to 107°]", "Na4": "3 F at 2.32 Å and 6 O (3 at 2.34 and 3 at 2.82 Å)", "Na5": "4 O (2 at 2.28 and 2 at 2.38 Å) and 2 F at 2.45 Å [2 more O at 3.11 Å]", "Na6": "5 O at 2.32 to 2.55 Å and 1 F at 2.34 Å [2 more O at 3.22 to 3.31 Å]", "Al": "2 F at 1.83 Å and 4 O (2 at 1.87 and 2 at 1.90 Å) [AlF₂O₄ octahedron, angles 87 to 93°]", "P": "4 O (1 at 1.52, 1 at 1.53 and 2 at 1.55 Å)", "O1": "1 P at 1.55 Å, 1 Al at 1.90 Å (P–O–Al 147°) and 3 Na (1 at 2.38, 1 at 2.55 and 1 at 2.82 Å)", "O2": "1 P at 1.53 Å and 4 Na at 2.42 to 2.55 Å", "O3": "1 P at 1.55 Å, 1 Al at 1.87 Å (P–O–Al 148°) and 2 Na at 2.34 and 2.44 Å", "O4": "1 P at 1.52 Å and 3 Na (1 at 2.28, 1 at 2.32 and 1 at 2.33 Å)", "F": "1 Al at 1.83 Å and 4 Na at 2.32 to 2.45 Å"}, "shortest_distances_of_other_pairs_Å": {"Na–Na": 2.89, "Na–Al": 3.02, "Na–P": 3.02}, "lowest_mixture_of_other_formulas": [{"formula": "Na3Al(PO4)2", "space_group": "C2/c", "share_of_atoms": 0.778, "formation_energy_eV_per_atom": -2.619, "structure_is_by_analogy": true}, {"formula": "NaF", "space_group": "Fm-3m", "share_of_atoms": 0.222, "formation_energy_eV_per_atom": -2.951, "structure_is_from": "the Materials Project"}], "energy_above_that_mixture_meV_per_atom": -27}, "notes_on_the_results": {"notes": ["Through its 3 to 6 O and 0 to 3 F, each Na shares faces with 0 to 2 Na and 0 to 3 Al, edges with 3 to 6 Na, 0 to 2 Al and 0 to 3 P, and corners with 0 to 9 Na, 0 to 3 Al and 0 to 6 P. Through its 4 O and 2 F, Al shares faces with 2 Na, edges with 4 Na, and corners with 4 Na and 4 P. Through its 4 O, P shares edges with 2 Na, and corners with 8 Na and 2 Al.", "The formation energy is relative to bcc Na, fcc Al, black P (measured enthalpies usually start from red P or else from white P, which lies higher), O₂ molecules and F₂ molecules.", "The relaxed crystal is itself among the listed phases, one from the Materials Project, and the Materials Project or the COD lists a sample in its space group.", "No moments survive from a start with parallel spins.", "The band gap is direct, at Γ."]}, "run_times": {"relaxation_and_ground_state": ["The learned potential PET-MAD, first guess at the structure, which DFT may not use (54 atoms): 20 s on 4 vCPUs (AMD EPYC).", "r²SCAN single point, 2 runs (54 atoms): 14 s (18 k-points, spin-polarised) and 15 s (72 k-points) on 16 vCPUs (AMD EPYC).", "r²SCAN relaxation (54 atoms, 18 k-points, 5 steps): 16 s on 16 vCPUs (AMD EPYC).", "r²SCAN single point with band energies, 2 runs (54 atoms, 18 k-points): 11 s (bands at 4 k-points) and 16 s (bands at 32 k-points) on 16 vCPUs (AMD EPYC).", "Together these used 21 vCPU-minutes."]}}